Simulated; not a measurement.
{"formula": "Cu3V4S8", "space_group": "Cm", "property": "magnetic ground state among collinear orders", "method": {"name": "r²SCAN", "program": "dft", "known_error": "On metals of V to Ni other than oxides and halides in our tests, it told rightly whether a magnet has a net moment or is an antiferromagnet in 82 of 96, made strong magnets' net moments 14% too large on average, and gave moments to 13 of 22 that have no magnetic order. Its competing phases and elements may have used any of our builds. Put on one zero, their energies agreed within 0.13 meV per atom in nine of ten, but about one magnetic run in fifty ended in another state."}, "notes": ["The moments are spins alone, and a site's is that within a sphere whose radius is about 0.4 of its atom's shortest bond.", "A label such as Cu1 counts that element's sites, in the structure's order.", "The polarisation is averaged over about 0.1 eV.", "Without a U, r²SCAN can turn an insulating sulfide or selenide with moments into a metal, as r²SCAN did GaV₄S₈ in our tests, though most such metals had no gap in HSE06 either.", "r²SCAN can give a metal moments that are too large, or that the real one lacks, and can choose the wrong order."], "caution": "Some of these results are doubtful; see the notes after them.", "structure": {"cell": {"a": 12.193, "b": 6.906, "c": 7.264, "beta": 123.8}, "sites": [["Cu", "2a", 0, 0, 0], ["Cu", "4b", 0.2412, 0.2444, 0.0008], ["V", "2a", 0.3554, 0, 0.5824], ["V", "2a", 0.8371, 0, 0.5677], ["V", "4b", 0.1092, 0.2765, 0.561], ["S", "2a", 0.0912, 0, 0.7892], ["S", "2a", 0.1183, 0, 0.3636], ["S", "2a", 0.6056, 0, 0.3193], ["S", "2a", 0.5984, 0, 0.8072], ["S", "4b", 0.3479, 0.2494, 0.8139], ["S", "4b", 0.3691, 0.2474, 0.365]], "relaxed_in": "r²SCAN", "starting_structure": "a measured one from the Crystallography Open Database"}, "values": {"magnetic_order": "ferromagnetic", "kind_of_order_is_decided_in_this_method": false, "net_moment_μB_per_formula_unit": 7.0, "magnetisation_T": 0.32, "site_moments_μB": {"Cu1": -0.09, "Cu2": -0.08, "V1": 1.68, "V2": 1.61, "V3": 1.61, "S1": -0.07, "S2": -0.05, "S3": -0.09, "S4": -0.07, "S5": -0.08, "S6": -0.07}, "spin_polarisation_at_fermi_level_percent": 100, "whole_band_gap_of_the_insulating_spin_eV": 0.65, "list_of_orders": [{"order": "parallel spins", "energy_meV_per_magnetic_atom": 0}, {"order": "spins opposed in all of the V1–V2 pairs at 3.46 Å, none of the V1–V3 pairs at 3.54 Å and all at 6.17 Å", "energy_meV_per_magnetic_atom": 15.3}, {"order": "spins opposed in none of the V1–V2 pairs at 3.46 Å, none of the V1–V3 pairs at 3.54 Å and all at 6.17 Å", "energy_meV_per_magnetic_atom": 15.6}]}, "ground_state": {"method": "r²SCAN", "program": "dft", "energy_above_hull_meV_per_atom": 73}, "notes_on_the_results": {"notes": ["By their coarse meshes of k-points, the list's energies can be several meV off.", "Its volume ends 6% larger than in the measured structure from which it began, which is beyond the usual error.", "The magnetic order is undecided, since the lowest states are too close to rank with confidence. One of them has opposed spins and no net moment, and the values are for another.", "This is the lowest state found from 17 collinear starts. The list's distances and energies, per V, are from rougher runs with fewer k-points, on the structure relaxed from parallel spins. With the two compared states relaxed and with the full k-points, the best other state (spins opposed in all of the V1–V2 pairs at 3.46 Å, all of V1–V3 at 3.54 Å and none at 6.17 Å) lies 0.5 meV per V higher. The list leaves out further states, from +16.1 up.", "The best other state, which lay at +16.1 meV per V in the rougher runs, has relaxed into a structure that differs from the ground state's by a strain of up to 2.0% and shifts of up to 0.05 Å. A start with parallel spins that is relaxed from there reaches no clearly lower form.", "It is a half-metal, with its gap in the minority spin."]}}